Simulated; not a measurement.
{"formula": "Al2SiSe", "space_group": "I-42d", "property": "dielectric response", "method": {"name": "r²SCAN perturbation theory, at 0 K", "program": "dft", "known_error": "In our tests against measurements, in r²SCAN, electronic permittivities of main-group and closed-shell compounds were typically 4% too high (65 crystals), and static ones under 20 were 4% off (85, mostly measured at room temperature)."}, "notes": ["In our tests on crystals that have gaps under 1.5 eV and no Pb or Bi, the electronic permittivity was up to 40% off.", "The indices and the reflectance, at normal incidence, hold well below the gap and above the vibrations, and the polarisability is by Clausius and Mossotti's relation. A single permittivity is a mean over directions, and the single index and the reflectance follow from the mean electronic permittivity. The principal indices are listed lowest first, and the birefringence is their spread.", "Tensors have x along a and y in the plane of a and b, and a Born tensor is that of the atom at its site's listed position, with a row for each direction of the field.", "The listed frequencies are harmonic, at Γ and transverse, with each degenerate set given once. Stability away from Γ wasn't calculated.", "The static permittivity is for a cell that keeps its shape, so it leaves out any part from a piezoelectric strain.", "The remaining notes are on the crystal's structure and ground state.", "The gap in r²SCAN is typically 20 to 30% too narrow, by our tests."], "caution": "Some of these results are doubtful; see the notes after them.", "values": {"static_permittivity": 11.8, "electronic_permittivity": 8.94, "ionic_permittivity": 2.83, "refractive_index": 2.99, "principal_refractive_indices": [2.971, 2.971, 3.027], "birefringence": 0.056, "reflectance_below_the_gap": 0.249, "electronic_polarisability_Å3_per_formula_unit": 16.2, "static_permittivity_tensor": [[11.7, 0, 0], [0, 11.7, 0], [0, 0, 11.9]], "electronic_permittivity_tensor": [[8.83, 0, 0], [0, 8.83, 0], [0, 0, 9.16]], "born_charges_e": [{"site": "Al", "mean": 2.15, "tensor": [[2.2, 0, 0], [0, 2.11, -0.09], [0, 0.06, 2.14]]}, {"site": "Si", "mean": -1.75, "tensor": [[-1.74, 0.02, 0], [-0.02, -1.74, 0], [0, 0, -1.79]]}, {"site": "Se", "mean": -2.55, "tensor": [[-2.58, -0.07, 0], [0.07, -2.58, 0], [0, 0, -2.5]]}], "infrared_active_frequencies_cm-1": [103, 146, 157, 202, 241, 244, 392, 460, 476], "permittivity_that_each_adds": [0.0, 0.03, 0.07, 0.32, 0.85, 0.62, 0.38, 0.31, 0.24], "other_optical_frequencies_cm-1": [139, 213, 306, 315, 391, 403], "highest_polar_longitudinal_frequency_cm-1": 496}, "structure": {"cell": {"a": 5.702, "c": 11.528}, "sites": [["Al", "8d", 0.2298, 0.25, 0.125], ["Si", "4a", 0, 0, 0], ["Se", "4b", 0, 0, 0.5]], "relaxed_in": "r²SCAN", "starting_structure": "a calculated one from the Alexandria database"}, "ground_state": {"method": "r²SCAN", "program": "dft", "energy_above_hull_meV_per_atom": 71, "magnetic_order": "none"}, "notes_on_the_results": {"notes": ["The k-mesh may be coarse for the vibrations. It wasn't refined further, since a small error in their forces would change the static permittivity by under 4%.", "Of the 2.83 that the ions add to the mean permittivity, 0.85 comes from the vibration at 241 cm⁻¹ (kinetic energy 60% Al and 37% Se), 0.62 from that at 244 cm⁻¹ (78% Al and 22% Se) and 0.38 from that at 392 cm⁻¹ (62% Si and 37% Al). The lowest vibration that adds 0.1 or more is at 202 cm⁻¹ (49% Se, 30% Al and 22% Si), and adds 0.32. The polar vibrations' mean frequency, weighted by what each adds and taken over inverse squares, is 268 cm⁻¹. That leaves out those under 202 cm⁻¹, which together add only 0.10.", "The lowest optical vibration's kinetic energy is 55% Se and 36% Al, and the highest one's 51% Al and 49% Si."]}, "run_times": {"this_property": ["r²SCAN DFPT Γ-point phonons, permittivity and Born charges with their ground state (8 atoms, 75 k-points, further k-points of its own for the field's response): 26 s on 16 vCPUs (AMD EPYC)."]}}